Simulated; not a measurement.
{"what": "the O 1s, Ti 2p and N 1s XPS lines at a defect", "defect": "O in place of N", "place": "3.5 Å inside the electrode from interface 1", "stack": "orthorhombic Hf₀.₅Zr₀.₅O₂ between TiN(111) electrodes with 5.6 more O per nm²", "series": ["XPS lines: O in place of N, in a stack of orthorhombic Hf₀.₅Zr₀.₅O₂ between TiN(111) electrodes with 5.6 more O per nm², by its depth"], "model": "The clean cell has 374 atoms and an area of 160 Å², with sides of 15.2 and 10.5 Å. It repeats the electrode and the oxide with no vacuum, so it's a shorted capacitor with two interfaces, whose outer planes of metal are 18.1 Å apart. The electrode is 7 atomic planes of rock-salt TiN(111), ending in Ti. It's strained by +1.6% and +1.3% in the plane, to fit the oxide, which has r²SCAN's lattice. The oxide has 9 O atoms beyond its formula for each interface. Its interior is polarised across the layers, from interface 2 towards interface 1, and its planes of Hf and Zr alternate. From interface 1 to 2, its planes of 12 cations have 20, 24, 25, 24, 24, 24 and 21 O atoms before, between and after them. The oxide's first layer at interface 1 is polarised the other way, which makes a head-to-head wall about 5 Å in, with an extra O atom. The learned potential PET-MAD annealed its faces from 2200 K, with springs that kept the electrode whole and the layers from mixing. r²SCAN took the lowest of 3 such stacks, tried 14 local disturbances on it (none of the last round lowered it by over 0.06 eV), and relaxed its atoms and period. It is one model, and a real interface has many structures. The Zr atoms at the head-to-head wall can trap electrons, which then count in the charge state of a defect beside them.", "method": "XPS binding energies by ΔSCF in VASP 6.6.1, with plane waves to 420 eV and PAW potentials, in the meta-GGA r²SCAN, the meta-GGA LAK and the GGA PBEsol, each self-consistent. A binding energy is the total energy with one core electron taken from one atom, less the ground state's, with the atoms held. The valence electrons relax about the hole. The hole is spherical and has no spin, and the other core electrons are frozen, so there are no multiplets, spin–orbit splittings, satellites or widths. The structures were relaxed beforehand in our DFT code's r²SCAN. The runs have the one k-point (¼, ¼, 0), 0.2 eV of Gaussian smearing and no spin. The electron goes to the Fermi level, so the cell stays neutral. The hole's periodic images are removed by this study's own model of a Gaussian charge between grounded plates, with the oxide's calculated optical permittivity. The metal's electrons screen the hole, partly on its own atom, whose gain is counted in the bands within about 1 eV of the Fermi level. Holes are made only in the metal and within about 5.5 Å of it, since in so small a cell a further one and its images can pull the oxide's conduction band down to the Fermi level. The defect has the lowest form that a search found near its site, from starts that were built by rule or proposed by learned potentials. It's named as it was built, and its bonds show what it became. Only a few of the added and near atoms have a hole. Most near ones were picked for a bond to an added atom or for the largest change of their potential in our DFT code, so they aren't typical. The Fermi level sets its charge. Its own images are removed by that model too, with the static permittivity and a charge that is fitted to the far atoms' levels. The PAW files are Hf_sv_GW, N, O, Ti_sv and Zr_sv. Where mixing didn't settle, a run went on by direct minimisation, and any error from FEXCP is that first try's.", "known_errors": "Against measurements, this study's HSE06 values (r²SCAN's at metals) were off on average by 0.32 eV (28.4%) in 55 shifts of atoms at interfaces or defects (with the right sign in 50 of the 51 of 0.3 eV or more), 0.33 eV (12.1%) in 16 shifts between layers (with the right sign in 16 of the 16 of 0.3 eV or more) and 0.42 eV (42% of a typical shift of 1 eV) in 38 lines counted from another element's or from a metal's Fermi level. Our marks are 25% with nine right signs in ten for each of the first two groups, and 0.5 eV for the third. By those, the first misses. Without GeO₂'s values, whose miss led us to change Ge's PAW file, the first group was 0.29 eV (26.6%) off, and the first misses. 49 more measured values have no calculated one. A measured peak's assignment to a bonding is itself often inferred, and some were measured on another shell, as Ga's and Ge's 3d. Of the shifts in the first two groups, O's 12 were 0.50 eV (32.1%) off. As a test of the frozen core, HSE06's shifts between gas molecules were set against all-electron ΔSCF in PySCF: O 1s was, on average over 15 shifts, 0.02 eV (1%) off; Ti 2p was, in one shift, 0.29 eV (7%) too large; N 1s was, on average over 5 shifts, 0.07 eV (2%) off. The oxide's binding energies include this model's interface dipole, and are probably too high: against 18 measurements, such stacks' barriers for electrons in our DFT code's HSE06 were 0.8 eV off on average (25%) with oxidised interfaces and 1.3 eV (42%) with stoichiometric ones, mostly too low. In r²SCAN, in two stacks on Ru, a 4 × 4 mesh of k-points lowered the metal's line by 0.12 to 0.13 eV, which can be most of a metal atom's shift, and six of the oxide's by up to 0.06 eV (6% of a shift of 1 eV). In four stacks, twice the area moved eight of the oxide's lines by −0.07 to +0.12 eV. It raised most those whose hole draws part of an electron into the oxide, as happens where the barrier is low. ", "notes": ["The oxide's first layer at interface 1 is polarised the other way, which makes a head-to-head wall about 5 Å in, with an extra O atom. The Zr atoms at the head-to-head wall can trap electrons, which then count in the charge state of a defect beside them.", "No value is given where the hole and its periodic images pull an empty level of the oxide down to the Fermi level, and so draw electrons from the metal, which sudden photoemission need not do. That is so in r²SCAN, LAK and PBEsol for O186 in the clean stack and O174 in the clean stack."], "conventions": "A shift is positive where the binding energy is higher, and counts from a layer's mean line in the clean stack: O 1s from that of the orthorhombic Hf₀.₅Zr₀.₅O₂ and Ti 2p and N 1s from that of the electrode. A mean line is that of the layer's regular inner atoms, with their mean initial state and the mean screening of up to three of them. In the oxide they are those 3 to 5.5 Å from the metal, which screens them more than it would a thick film, and so unevenly that this zero is uncertain by a few tenths of an eV. A shift's initial-state part is that of the core's Kohn–Sham level in the ground state, and its final-state part is the rest, which comes from how the hole is screened. Each binding energy is calculated as a difference from the same line in a gas, and put on an absolute scale by the measured O 1s at 539.9 eV in H₂O (as given in Huang, J. Chem. Theory Comput., 20, 7990, 2024), Ti 2p₃/₂ at 465.4 eV in TiCl₄ (as given in Kahk, Faraday Discuss., 236, 364, 2022) and N 1s at 405.56 eV in NH₃ (as given in Huang, J. Chem. Theory Comput., 20, 7990, 2024). A shift uses no measured value. Bader charges are our DFT code's, in r²SCAN, without the hole. Atoms keep their numbers in the clean stack. A depth counts from the plane that divides two layers, which an interface's own atoms can lie on either side of. Added atoms follow the last. A change is an atom's binding energy with the defect, less its own in the clean stack. Places in Å count from the defect's centre, with z across the layers.", "mean_lines_of_the_clean_stack": [{"line": "Ti 2p", "layer": "electrode", "inner_atoms": 40, "of_which_a_hole_counts_in_the_mean": 1, "shift_eV": "the zero", "Ti 2p₃/₂ binding energy from the Fermi level, eV": {"r²SCAN": 455.15, "LAK": 455.02, "PBEsol": 455.59}, "standard_deviation_of_their_initial_state_shifts_in_PBEsol_eV": 0.03}, {"line": "N 1s", "layer": "electrode", "inner_atoms": 20, "of_which_a_hole_counts_in_the_mean": 1, "shift_eV": "the zero", "N 1s binding energy from the Fermi level, eV": {"r²SCAN": 396.98, "LAK": 396.9, "PBEsol": 397.24}, "standard_deviation_of_their_initial_state_shifts_in_PBEsol_eV": 0.02}, {"line": "O 1s", "layer": "orthorhombic Hf₀.₅Zr₀.₅O₂", "inner_atoms": 49, "of_which_a_hole_counts_in_the_mean": 1, "shift_eV": "the zero", "O 1s binding energy from the Fermi level, eV": {"r²SCAN": 531.78, "LAK": 531.75, "PBEsol": 531.77}, "standard_deviation_of_their_initial_state_shifts_in_PBEsol_eV": 0.37, "part of the line that is screening by the other layers, in the continuum model, eV": -0.31}], "the_same_atoms_in_the_clean_stack": [{"atom": "Ti96", "place": "2.3 Å into the electrode from the electrode's outer plane at interface 1", "bonds_angstrom": {"N118": 2.108, "N117": 2.115, "N114": 2.121, "N78": 2.134, "N74": 2.15, "N79": 2.156}, "bader_charge": 1.81, "Ti 2p shift, eV": {"r²SCAN": -0.01, "LAK": -0.01, "PBEsol": -0.01}, "parts_of_PBEsol's_shift_eV": {"initial_state": -0.01, "final_state": 0.0}, "Ti 2p₃/₂ binding energy from the Fermi level, eV": {"r²SCAN": 455.14, "LAK": 455.01, "PBEsol": 455.58}}, {"atom": "N77", "place": "3.5 Å into the electrode from the electrode's outer plane at interface 2", "bonds_angstrom": {"Ti98": 2.14, "Ti57": 2.143, "Ti99": 2.163, "Ti95": 2.167, "Ti60": 2.168, "Ti56": 2.174}, "bader_charge": -1.81, "N 1s shift, eV": {"r²SCAN": -0.04, "LAK": -0.04, "PBEsol": -0.04}, "parts_of_PBEsol's_shift_eV": {"initial_state": -0.03, "final_state": -0.01}, "N 1s binding energy from the Fermi level, eV": {"r²SCAN": 396.93, "LAK": 396.86, "PBEsol": 397.2}}], "with_the_defect": [{"place": "3.5 Å into the electrode from the electrode's outer plane at interface 1", "new_bonds_angstrom": {"Ti53–O375": 2.23, "Ti54–O375": 2.22, "Ti57–O375": 2.22, "Ti92–O375": 2.25, "Ti95–O375": 2.22, "Ti96–O375": 2.23}, "atoms_with_a_hole": [{"atom": "O375", "which": "added", "place": "3.5 Å into the electrode from the electrode's outer plane at interface 1", "bonds_angstrom": {"Ti95": 2.217, "Ti57": 2.22, "Ti54": 2.223, "Ti53": 2.225, "Ti96": 2.23, "Ti92": 2.249}, "bader_charge": -1.45, "O 1s shift, eV": {"r²SCAN": -0.52, "LAK": -0.49, "PBEsol": -0.44}, "parts_of_PBEsol's_shift_eV": {"initial_state": 0.24, "final_state": -0.68}, "O 1s binding energy from the Fermi level, eV": {"r²SCAN": 531.26, "LAK": 531.26, "PBEsol": 531.33}}, {"atom": "Ti96", "which": "bonded to the added O", "place": "2.3 Å into the electrode from the electrode's outer plane at interface 1", "bonds_angstrom": {"N118": 2.043, "N117": 2.101, "N114": 2.115, "N78": 2.132, "N79": 2.153, "O375": 2.23}, "bader_charge": 1.79, "Ti 2p shift, eV": {"r²SCAN": -0.08, "LAK": -0.09, "PBEsol": -0.06}, "parts_of_PBEsol's_shift_eV": {"initial_state": -0.05, "final_state": -0.01}, "Ti 2p₃/₂ binding energy from the Fermi level, eV": {"r²SCAN": 455.07, "LAK": 454.93, "PBEsol": 455.53}, "change_eV": {"r²SCAN": -0.07, "LAK": -0.08, "PBEsol": -0.05}, "parts_of_PBEsol's_change_eV": {"initial_state": -0.04, "final_state": -0.01}}, {"atom": "N77", "which": "3.0 Å from the defect's centre", "place": "3.5 Å into the electrode from the electrode's outer plane at interface 2", "bonds_angstrom": {"Ti57": 2.146, "Ti98": 2.153, "Ti99": 2.155, "Ti95": 2.159, "Ti56": 2.169, "Ti60": 2.169}, "bader_charge": -1.82, "N 1s shift, eV": {"r²SCAN": 0.01, "LAK": 0.02, "PBEsol": 0.01}, "parts_of_PBEsol's_shift_eV": {"initial_state": 0.01, "final_state": 0.0}, "N 1s binding energy from the Fermi level, eV": {"r²SCAN": 396.99, "LAK": 396.92, "PBEsol": 397.25}, "change_eV": {"r²SCAN": 0.06, "LAK": 0.06, "PBEsol": 0.05}, "parts_of_PBEsol's_change_eV": {"initial_state": 0.04, "final_state": 0.01}}], "near_atoms_angstrom": {"O375": [0.0, 0.0, 0.0], "Ti95": [-0.01, -1.81, 1.28], "Ti57": [1.57, -0.88, -1.3], "Ti54": [-0.02, 1.81, -1.29], "Ti53": [-1.58, -0.92, -1.28], "Ti96": [1.58, 0.93, 1.27], "Ti92": [-1.59, 0.91, 1.31], "N32": [-1.52, 0.83, -2.37], "N117": [1.5, -0.84, 2.4], "N114": [0.0, 1.78, 2.38], "N113": [-1.5, -0.89, 2.43], "N77": [1.5, -2.61, -0.03], "N78": [3.02, 0.02, -0.02], "N36": [1.51, 0.91, -2.45], "N75": [-1.53, 2.61, 0.02], "N70": [-3.03, -0.02, 0.03], "N35": [0.0, -1.79, -2.46]}, "PBEsol's initial-state changes of the near atoms' lines, with no hole, eV": {"Ti95 2p": -0.01, "Ti57 2p": -0.03, "Ti54 2p": 0.01, "Ti53 2p": 0.0, "Ti96 2p": -0.04, "Ti92 2p": -0.03, "N32 1s": 0.01, "N117 1s": 0.02, "N114 1s": 0.0, "N113 1s": 0.02, "N77 1s": 0.04, "N78 1s": 0.03, "N36 1s": 0.03, "N75 1s": 0.03, "N70 1s": 0.03, "N35 1s": 0.01}}], "agreement_of_the_functionals_on_the_changes": {"margin": 0.1, "all methods": {"on_each_atom's_sign": {"agree": 0, "disagree": 0, "too_close_to_tell": 2}, "on_each_pair's_order": {"agree": 0, "disagree": 0, "too_close_to_tell": 1}}, "LAK against r²SCAN": {"on_each_atom's_sign": {"agree": 0, "disagree": 0, "too_close_to_tell": 2}, "on_each_pair's_order": {"agree": 1, "disagree": 0}, "mean_difference": -0.005, "mean_absolute_difference_as_percent_of_the_mean_size": null, "mean_absolute_difference_in_changes_between_atoms_as_percent_of_their_mean_size": 7.7}, "PBEsol against r²SCAN": {"on_each_atom's_sign": {"agree": 0, "disagree": 0, "too_close_to_tell": 2}, "on_each_pair's_order": {"agree": 0, "disagree": 0, "too_close_to_tell": 1}, "mean_difference": 0.005, "mean_absolute_difference_as_percent_of_the_mean_size": null, "mean_absolute_difference_in_changes_between_atoms_as_percent_of_their_mean_size": 23.1}}, "median minutes for one hole on 32 CPUs, with each functional starting from the last one's orbitals": {"PBEsol": 24.0, "r²SCAN": 20.2, "LAK": 16.9}, "run_times": ["single points of the ground state in VASP, in PBEsol, then r²SCAN, then LAK, 2 runs (374 atoms): 3,269 to 4,543 s each on 32 vCPUs (AMD EPYC, Intel Xeon).", "single points with a core hole in VASP, in PBEsol, then r²SCAN, then LAK, 9 runs (374 atoms): 2,782 to 10,112 s each on 32 vCPUs (AMD EPYC, Intel Xeon)."]}